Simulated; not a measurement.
{"formula": "MnSb2Se4", "space_group": "C2/m", "property": "electric field gradients and quadrupole couplings", "method": {"name": "r²SCAN+rVV10", "program": "dft", "known_error": "In our tests on 74 crystals, none a known magnet or with a U, 83 quadrupole couplings lay typically 10% from the measured ones, but small ones can be far off, and in four salts with nearly degenerate d orbitals Fe's Mössbauer splittings were mostly 1.6 to 3 times too large."}, "notes": ["The gradients are for atoms at rest. Vzz is the tensor's principal value of largest size. A coupling is the size of eQVzz/h, for the isotope's tabulated quadrupole moment Q (Stone, IAEA, INDC(NDS)-0833, 2021). A site's number counts its element's sites in the structure's order.", "Spin–orbit coupling is left out, which can move the gradients at and beside Sb. In our tests it moved some heavy elements' by next to nothing, and Bi's in Bi₂Se₃ by over half.", "The gradients are those of the magnetic state, whose order, uneven filling of the orbitals or slight distortion can give a site a gradient or an asymmetry that the structure's symmetry forbids. Where it makes a site's atoms differ, the largest is given. An NQR line leaves out the hyperfine field of that order, which would split it.", "The remaining notes are on the crystal's structure and ground state.", "A non-collinear magnetic order, of which none was calculated, may be lower.", "Without a U, the gap in r²SCAN+rVV10 of a compound with moments on an open d shell can be several times too narrow.", "r²SCAN+rVV10 can choose the wrong magnetic order, or give one to a crystal that really has none."], "structure": {"cell": {"a": 13.204, "b": 3.967, "c": 15.419, "beta": 115.08}, "sites": [["Mn", "2a", 0, 0, 0], ["Mn", "2c", 0, 0, 0.5], ["Sb", "4i", 0.2314, 0, 0.3757], ["Sb", "4i", 0.3565, 0, 0.132], ["Se", "4i", 0.0124, 0, 0.1731], ["Se", "4i", 0.1653, 0, 0.6775], ["Se", "4i", 0.3419, 0, 0.9571], ["Se", "4i", 0.3952, 0, 0.5505]], "relaxed_in": "r²SCAN+rVV10", "starting_structure": "a calculated one from the Materials Project"}, "values": {"sites": {"Mn1": {"Vzz_1e21_V_per_m2": -3.74, "asymmetry": 0.02, "isotope": "55Mn", "quadrupole_coupling_size_MHz": 29.8, "highest_NQR_line_MHz": 8.95}, "Mn2": {"Vzz_1e21_V_per_m2": -1.54, "asymmetry": 0.17, "isotope": "55Mn", "quadrupole_coupling_size_MHz": 12.3, "highest_NQR_line_MHz": 3.68}, "Sb1": {"Vzz_1e21_V_per_m2": -9.14, "asymmetry": 0.11, "Vzz_axis": "at 38° to its shortest bond (to Se)", "isotope": "121Sb", "quadrupole_coupling_size_MHz": 120, "highest_NQR_line_MHz": 35.9}, "Sb2": {"Vzz_1e21_V_per_m2": -16.6, "asymmetry": 0.06, "Vzz_axis": "at 26° to its shortest bond (to Se)", "isotope": "121Sb", "quadrupole_coupling_size_MHz": 218, "highest_NQR_line_MHz": 65.5}, "Se1": {"Vzz_1e21_V_per_m2": -20.4, "asymmetry": 0.15}, "Se2": {"Vzz_1e21_V_per_m2": -20.9, "asymmetry": 0.28}, "Se3": {"Vzz_1e21_V_per_m2": 20.2, "asymmetry": 0.35}, "Se4": {"Vzz_1e21_V_per_m2": 15.2, "asymmetry": 0.46}}}, "ground_state": {"method": "r²SCAN+rVV10", "program": "dft", "energy_above_hull_meV_per_atom": 0, "magnetic_order": "antiferromagnetic"}, "notes_on_the_results": {"notes": ["By Löwdin's projections, Sb1's p orbital along the axis of Vzz holds 0.88 electrons, and the two across it 0.80 each on average; Sb2's p orbital along the axis of Vzz holds 0.92 electrons, and the two across it 0.79 each on average. These counts move charge from anions to cations, so they compare only between sites with like neighbours, and to about 0.03 electron. In our tests an imbalance of under 0.2 electron followed the gradient poorly."]}, "run_times": {"this_property": ["r²SCAN+rVV10 single point with electric field gradients (28 atoms, 60 k-points, spin-polarised): 73 s on 16 vCPUs (AMD EPYC).", "r²SCAN+rVV10 single point (28 atoms, 60 k-points, spin-polarised): 1.7 min on 16 vCPUs (AMD EPYC).", "Together these used 47 vCPU-minutes."]}}